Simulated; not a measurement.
{"formula": "CrZr2S4", "space_group": "C2/m", "property": "phonon-limited electrical resistivity", "method": {"name": "Harmonic phonons and their coupling to each spin's electrons by linear response in PBEsol, without spin–orbit coupling, and then the Boltzmann equation with the spins held in the ground state's order, whose result our own script scales to the converged plasma energies", "program": "dft", "known_error": "It leaves out magnons and disorder of the spins, and in our tests it gave 0.24 to 0.79 times the measured resistivities of seven magnets that are ordered at 300 K, and Fe's current a polarisation of 21%, against 77% measured in a film (arXiv:2412.20531)."}, "notes": ["The mesh of phonons stands for a supercell 12 Å wide.", "Magnons and disorder of the spins are left out. They add to the resistivity and mix the two spins' currents, the more so the nearer the ordering temperature is, which isn't calculated here.", "A magnet's phonons are interpolated plainly, with no correction from the mesh for the Fermi surface, which can put λ a fifth or more off.", "These numbers are for spins that are held in order, which can itself make directions differ. If the real crystal orders only below 300 K, or not at all, then at 300 K its current isn't polarised, and any disordered moments may scatter more than the phonons do.", "It's in PBEsol since we don't run r²SCAN's linear response on magnets.", "The remaining notes are on the crystal's structure and ground state.", "Without a U, r²SCAN can turn an insulating sulfide or selenide with moments into a metal, as r²SCAN did GaV₄S₈ in our tests, though most such metals had no gap in HSE06 either.", "r²SCAN can give a metal moments that are too large, or that the real one lacks, and can choose the wrong order.", "r²SCAN puts the magnetic metals Cr, Fe and Co too low in energy beside many of their compounds, so this crystal's energy above the hull may be too high."], "caution": "Some of these results are doubtful; see the notes after them.", "structure": {"cell": {"a": 13.616, "b": 3.583, "c": 6.215, "beta": 116.79}, "sites": [["Cr", "2a", 0, 0, 0], ["Zr", "4i", 0.2587, 0, 0.2553], ["S", "4i", 0.1198, 0, 0.7989], ["S", "4i", 0.3766, 0, 0.7178]], "relaxed_in": "r²SCAN", "starting_structure": "a calculated one from the Alexandria database"}, "values": {"resistivity_300K_microohm_cm": 140, "principal_resistivity_300K_microohm_cm": [110, 130, 190], "current_weighted_mean_free_path_300K_nm": 2.6, "size_of_the_currents_spin_polarisation_percent": 0, "carriers_by_spin": {"each": {"plasma_energy_eV": 1.5, "states_at_fermi_level_per_eV_per_atom": 0.3, "electron_phonon_coupling_lambda": 0.67, "transport_electron_phonon_coupling": 0.64}}}, "ground_state": {"method": "r²SCAN", "program": "dft", "energy_above_hull_meV_per_atom": 8, "magnetic_order": "antiferromagnetic"}, "notes_on_the_results": {"notes": ["The values aren't for the structure given, but for the one to which it relaxes again in PBEsol, where its volume is 8.5% smaller and its atoms move by up to 0.10 Å. The moments within its atoms' spheres are 30% below the ground state's.", "The resistivity that is given without an axis is the inverse of the conductivity's mean over directions, any mean free path is a mean too, and each plasma energy a root mean square. The mean free path is so short that a real crystal's resistivity would begin to saturate.", "The two spins conduct alike along every direction, so the current isn't polarised.", "Any mean free path isn't scaled to the converged plasma energies, and its convergence wasn't checked. With an eighth of the points on the mesh for the Fermi surface, the resistivity differs by up to 6%. For a spin that carries much of the current, the density of states on the mesh for the Fermi surface is 5% above the converged one, so λ is probably about as much too high. The phonons' own mesh wasn't refined. At q = (0, 0, 0.5), q = (0, 0.5, 0), q = (0, 0.5, 0.5), q = (0.5, 0, 0), q = (0.5, 0, −0.5) and q = (0.5, 0.5, 0) in the reciprocal axes of the cell that is given, where a distortion would double the magnetic cell, the phonons are merely interpolated, so an instability there could be missed.", "In PBEsol the crystal relaxed again to a volume 8% smaller than the ground state's. So a difference from a value for the structure given may be partly the structure's."]}, "run_times": {"this_property": ["PBEsol single point (14 atoms, 36 k-points, spin-polarised): 10 s on 4 vCPUs (Intel Xeon).", "PBEsol single point (14 atoms, 336 k-points, spin-polarised): 15 s on 16 vCPUs (Intel Xeon).", "PBEsol relaxation (14 atoms, 144 k-points, spin-polarised, 7 steps): 12 s on 16 vCPUs (AMD EPYC).", "PBEsol DFPT electron–phonon coupling with its ground state and Boltzmann resistivity (14 atoms, 162 k-points, 6-point q-mesh, 3,072-point fine k- and q-mesh, spin-polarised): 47 min on 60 vCPUs (Intel Xeon).", "Together these used 47 vCPU-hours."]}}